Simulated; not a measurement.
{"title": "Rh dissolved in ZrSi₂", "series": ["Guests in ZrSi₂, between the sites", "Guests in ZrSi₂, on the Si site", "Guests in ZrSi₂, on the Zr site", "Rh in silicides, between the sites", "Rh in silicides, on a metal's site", "Rh in silicides, on a non-metal's site"], "method": "Plane-wave PAW DFT in our DFT code, in a neutral periodic cell of the ideal crystal, of fixed size, at 0 K, with no zero-point energy or spin–orbit coupling. The learned potential PET-MAD-S 1.6 proposed starting structures, and gives none of the values. r²SCAN relaxed them with quicker settings: a 2×2×2 k-mesh, a smearing of 0.2 eV, coarser grids, larger cores for a host's late metals, and plane waves that fade out around 390 eV. r²SCAN's energies are single points at those structures, on a 5×5×5 mesh (interpolated from a coarser one) with that cutoff at 450 eV and a search for lower electronic and magnetic states, and are extrapolated from a smearing of 0.1 eV to none. PBEsol, RPBE and optB86b-vdW gave single points on the coarse mesh, with spin only where r²SCAN has moments and with those structures stretched to each one's own lattice, and take r²SCAN's correction for the mesh.", "definitions": "A solution energy is that of putting one guest atom in the crystal, and is positive where that costs energy. The guest comes from face-centred cubic Rh. A removed host atom goes to a reservoir at either of two limits. Each is where the host meets that pure element (hexagonal close-packed Zr; diamond-cubic Si) or, if that comes first, where the other element's vacancies cost nothing. Each method has its own limits, which are named as in r²SCAN. These are outer bounds, which ignore antisites, the host's other compounds and any that the guest would form. A relaxation volume is by how much the defect would swell the crystal at a fixed shape (which the bulk modulus also assumes), from the cell's pressure. The strain energy is roughly what that swelling would take off the solution energy, and hasn't been taken off. A route's highest saddle includes the making of any vacancy, and so is its activation energy in equilibrium, along its easiest direction. Routes and sites that aren't listed aren't compared, and may be lower.", "known_errors": "These solution energies haven't been checked against measurements. Interstitials' barriers in compounds haven't been checked against measurements. In compounds, activation energies were on average 51% off the measured ones, and 9 of 10 were too high. That misses our mark for the values. In tests, a final mesh 1.6 times as dense moved 9 solution energies by 0.03 eV on average (0.9% of their size, and 0.06 eV at most). Cells of twice the size moved 15 solution energies by 0.05 eV on average (1.4% of their size, and 0.19 eV at most). VASP in our DFT code's place moved 9 solution energies by 0.01 eV on average (0.3% of their size, and 0.03 eV at most).", "host": {"name": "ZrSi₂", "structure": "ZrSi₂ type (C49)", "space_group": "Cmcm (63)", "r²SCAN lattice constants, Å": [3.688, 14.868, 3.666], "r²SCAN bulk modulus, GPa": 133, "supercell": "120 sites, at least 13.93 Å from their images", "formation energy, eV per atom": {"r²SCAN": -0.66, "PBEsol": -0.76, "RPBE": -0.63, "optB86b-vdW": -0.67}, "r²SCAN mean Bader charges, e": {"Zr": 1.44, "Si": -0.72}, "r²SCAN chemical potentials, in eV from the pure elements'": {"Zr-rich (where Si vacancies cost nothing)": {"Zr": -0.4, "Si": -0.79}, "Si-rich": {"Zr": -1.99, "Si": 0.0}}}, "sites": {"on the Zr site": {"solution energy, eV": {"against pure Zr": {"r²SCAN": 2.07, "PBEsol": 2.23, "RPBE": 1.93, "optB86b-vdW": 2.16}, "Zr-rich (where Si vacancies cost nothing)": {"r²SCAN": 1.66, "PBEsol": 2.23, "RPBE": 1.71, "optB86b-vdW": 2.16}, "Si-rich": {"r²SCAN": 0.08, "PBEsol": -0.05, "RPBE": 0.05, "optB86b-vdW": 0.15}}, "agreement": "r²SCAN, PBEsol, RPBE and optB86b-vdW put its value against pure Zr from 1.93 to 2.23 eV, a spread of 14% of r²SCAN's value.", "in r²SCAN": {"guest's nearest atoms' distances, Å": {"Si": [2.35, 2.37, 2.37, 2.38, 2.8, 2.82, 2.88, 2.9]}, "guest's Bader charge, e": -1.16, "guest's Bader volume, Å³": 19.3, "guest's moment, μB": 0.0, "relaxation volume, Å³": -2.7, "those distances in the perfect crystal, Å": {"Si": [2.72, 2.72, 2.72, 2.72, 2.82, 2.82, 2.82, 2.82, 2.98, 2.98]}, "guest's distance from the site, Å": 0.8, "largest move of a host atom, Å": 0.23, "strain energy of the fixed cell, eV": 0.0, "atoms around the guest (x y z from it, Å)": "Si -0.01 -1.44 1.86; Si 1.89 -1.42 -0.04; Si -1.91 -1.42 -0.04; Si -0.01 -1.41 -1.92; Si 1.65 1.54 1.66; Si -1.68 1.54 1.67; Si 1.66 1.55 -1.77; Si -1.69 1.55 -1.77"}}, "on the Si site": {"solution energy, eV": {"against pure Si": {"r²SCAN": -0.48, "PBEsol": -0.25, "RPBE": -0.45, "optB86b-vdW": -0.35}, "Zr-rich (where Si vacancies cost nothing)": {"r²SCAN": -1.27, "PBEsol": -1.39, "RPBE": -1.28, "optB86b-vdW": -1.36}, "Si-rich": {"r²SCAN": -0.48, "PBEsol": -0.25, "RPBE": -0.45, "optB86b-vdW": -0.35}}, "agreement": "r²SCAN, PBEsol, RPBE and optB86b-vdW put its value against pure Si from -0.48 to -0.25 eV, a spread of 48% of r²SCAN's value.", "in r²SCAN": {"guest's nearest atoms' distances, Å": {"Si": [2.51, 2.51, 2.51, 2.51], "Zr": [2.86, 2.86, 2.88, 2.88]}, "guest's Bader charge, e": -0.94, "guest's Bader volume, Å³": 18.8, "guest's moment, μB": 0.0, "relaxation volume, Å³": 0.6, "those distances in the perfect crystal, Å": {"Si": [2.6, 2.6, 2.6, 2.6], "Zr": [2.82, 2.82, 2.82, 2.82]}, "guest's distance from the site, Å": 0.0, "largest move of a host atom, Å": 0.12, "strain energy of the fixed cell, eV": 0.0, "atoms around the guest (x y z from it, Å)": "Si -1.78 -0.01 1.77; Si 1.78 -0.01 1.77; Si -1.78 -0.01 -1.77; Si 1.78 -0.01 -1.77; Zr 1.89 2.15 0.00; Zr -1.89 2.15 0.00; Zr 0.00 -2.17 -1.89; Zr 0.00 -2.17 1.89; Si -1.81 -2.84 0.00; Si 1.81 -2.84 0.00; Si 0.00 2.84 1.82; Si 0.00 2.84 -1.82", "each Wyckoff site's energy over the lowest, with the quicker settings, eV": [["4c", 0.46], ["4c", 0.0]]}}, "added, as an interstitial": {"solution energy, eV": {"r²SCAN": -1.42, "PBEsol": -1.14, "RPBE": -1.17, "optB86b-vdW": -1.06}, "agreement": "r²SCAN, PBEsol, RPBE and optB86b-vdW put it from -1.42 to -1.06 eV, a spread of 25% of r²SCAN's value.", "in r²SCAN": {"form": "The guest lies off the sites, 2.0 Å from the nearest.", "guest's nearest atoms' distances, Å": {"Si": [2.3, 2.3, 2.3, 2.3, 2.3], "Zr": [2.96]}, "guest's Bader charge, e": -2.1, "guest's Bader volume, Å³": 19.5, "guest's moment, μB": 0.0, "relaxation volume, Å³": 16.3, "atoms around the guest (x y z from it, Å)": "Si 0.00 -2.30 0.00; Si 0.00 0.83 -2.14; Si 0.00 0.83 2.14; Si 2.14 0.85 0.00; Si -2.14 0.85 0.00; Zr 0.00 2.96 0.00; Zr 1.88 -1.36 1.88; Zr -1.88 -1.36 1.88; Zr 1.88 -1.36 -1.88; Zr -1.88 -1.36 -1.88", "strain energy of the fixed cell, eV": 0.05}}}, "compared": {"Zr-rich (where Si vacancies cost nothing)": {"lowest of these sites": {"r²SCAN": "interstitial", "PBEsol": "Si site", "RPBE": "Si site", "optB86b-vdW": "Si site"}, "each route's highest saddle over the guest on its lowest site, eV": {"as an interstitial": {"r²SCAN": 3.19, "PBEsol": 3.26, "RPBE": 3.04, "optB86b-vdW": 3.32}, "by Si vacancies": {"r²SCAN": 1.89, "PBEsol": 1.76, "RPBE": 1.55, "optB86b-vdW": 1.63}}, "lowest of these routes": {"r²SCAN": "by Si vacancies", "PBEsol": "by Si vacancies", "RPBE": "by Si vacancies", "optB86b-vdW": "by Si vacancies"}}, "Si-rich": {"lowest of these sites": {"r²SCAN": "interstitial", "PBEsol": "interstitial", "RPBE": "interstitial", "optB86b-vdW": "interstitial"}, "each route's highest saddle over the guest on its lowest site, eV": {"as an interstitial": {"r²SCAN": 3.19, "PBEsol": 3.01, "RPBE": 2.92, "optB86b-vdW": 3.02}, "by Si vacancies": {"r²SCAN": 3.48, "PBEsol": 3.79, "RPBE": 3.09, "optB86b-vdW": 3.34}}, "lowest of these routes": {"r²SCAN": "as an interstitial", "PBEsol": "as an interstitial", "RPBE": "as an interstitial", "optB86b-vdW": "as an interstitial"}}}, "run_times": ["r²SCAN relaxation of the perfect supercell, in our DFT code (120 atoms): 83 s on 16 vCPUs (AMD EPYC).", "r²SCAN single points at the full cutoff, on the fine mesh with a search for lower electronic states, and on the coarse mesh, in our DFT code, 8 runs (120 to 121 atoms): 29 to 41 s each on one H100.", "single points in PBEsol, RPBE, optB86b-vdW, in our DFT code, 4 runs (120 to 121 atoms): 11 to 26 s each on one H100.", "relaxations of a reference crystal or molecule in each functional, in our DFT code, 8 runs (1 to 8 atoms): 6 to 79 s each on 8 vCPUs (AMD EPYC).", "a search for single sites' forms with the learned potential PET-MAD-S 1.6, which only proposes structures, 2 runs (120 atoms): 181 to 303 s each on 4 vCPUs (AMD EPYC).", "r²SCAN relaxations of one site, in our DFT code, 2 runs (120 atoms): 183 to 494 s each on 8 vCPUs (AMD EPYC 9755).", "a search for forms and paths with the learned potential PET-MAD-S 1.6, which only proposes structures (121 atoms): 1,683 s on 8 vCPUs (AMD EPYC).", "a stretch of the search for the lowest path, which is many r²SCAN relaxations and elastic bands, in our DFT code (121 atoms): 244 s on one H100."]}